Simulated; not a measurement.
{"formula": "ZnPtO3", "space_group": "R-3", "property": "Seebeck coefficient against doping and temperature", "of": {"carriers": "holes"}, "method": {"name": "Boltzmann equation at a constant relaxation time, on HSE06's bands with spin–orbit coupling, as our own script fitted them to its levels and r²SCAN's", "program": "The DFT code and BoltzTraP2 26.3.1", "known_error": "In our only tests with gaps over 1 eV in r²SCAN, on three oxides and TiCoSb, whose gaps reach 2.2 eV, it fell short of all 14 measured coefficients, typically by a third."}, "notes": ["BoltzTraP2 interpolated the bands from 276 k-points that symmetry leaves distinct, and misses further points near the edges by about 1 meV.", "Each mass is that of one parabolic band with as many holes and the same conductivity or Seebeck coefficient.", "The values without an axis are for grains of all orientations side by side.", "While one sign of carrier conducts, the coefficient depends on how the relaxation time changes with energy, and not on its length. The second set of values has scattering in proportion to the density of states, which in doped crystals missed measurements by more, nearly always falling short, and sometimes had the wrong sign.", "Doping only moves the Fermi level in the static crystal's bands, which is crude at 10²¹ per cm³. Phonon drag and polarons are left out, and whether the crystal can be so doped or so heated isn't calculated.", "The remaining notes are on the crystal's structure and ground state.", "The gap of an oxide of Zn, Cd, In or tetravalent Sn in r²SCAN is often half the real one."], "caution": "Some of these results are doubtful; see the notes after them.", "structure": {"cell": {"a": 5.228, "c": 13.752}, "sites": [["Zn", "6c", 0, 0, 0.1297], ["Pt", "6c", 0, 0, 0.3409], ["O", "18f", 0.0128, 0.3125, 0.2524]], "relaxed_in": "r²SCAN", "starting_structure": "a calculated one from the Alexandria database"}, "values": {"net_doping_per_cm3": [1e+18, 1e+19, 1e+20, 1e+21], "seebeck_coefficient_microvolt_per_K": {"300 K": [725, 527, 330, 146], "600 K": [796, 598, 399, 203], "900 K": [828, 630, 431, 233]}, "seebeck_coefficient_with_scattering_by_density_of_states_microvolt_per_K": {"300 K": [666, 468, 273, 98], "600 K": [751, 553, 355, 164], "900 K": [796, 598, 400, 204]}, "seebeck_coefficient_by_axis_microvolt_per_K": {"a": {"300 K": [726, 528, 331, 146], "600 K": [794, 596, 398, 201], "900 K": [825, 626, 428, 229]}, "c": {"300 K": [723, 524, 328, 147], "600 K": [802, 604, 406, 211], "900 K": [839, 640, 442, 245]}}, "conductivity_over_relaxation_time_1e18_per_ohm_m_s": {"300 K": [0.014, 0.14, 1.4, 13], "600 K": [0.011, 0.11, 1.1, 9.9], "900 K": [0.0081, 0.081, 0.81, 7.6]}, "conductivity_over_relaxation_time_by_axis_1e18_per_ohm_m_s": {"a": {"300 K": [0.017, 0.17, 1.7, 15], "600 K": [0.013, 0.13, 1.2, 12], "900 K": [0.0094, 0.094, 0.93, 8.8]}, "c": {"300 K": [0.0094, 0.094, 0.93, 8.4], "600 K": [0.0071, 0.071, 0.71, 6.6], "900 K": [0.0056, 0.056, 0.56, 5.3]}}, "fermi_level_below_the_valence_band_top_eV": {"300 K": [-0.16, -0.1, -0.03, 0.04], "600 K": [-0.37, -0.25, -0.13, 0.0], "900 K": [-0.61, -0.43, -0.25, -0.06]}, "conductivity_mass_in_electron_masses": {"300 K": [2.0, 2.0, 2.0, 2.1], "600 K": [2.6, 2.6, 2.6, 2.8], "900 K": [3.5, 3.5, 3.5, 3.7]}, "seebeck_mass_in_electron_masses": {"300 K": [6.0, 6.0, 6.0, 5.9], "600 K": [5.2, 5.2, 5.2, 4.9], "900 K": [4.4, 4.4, 4.4, 4.2]}, "highest_power_factor_over_relaxation_time_1e10_W_per_m_K2_s": {"300 K": 28, "600 K": 41, "900 K": 41}, "doping_at_that_power_factor_per_cm3": {"300 K": 8e+20, "600 K": 1e+21, "900 K": 1e+21}, "seebeck_coefficient_at_that_power_factor_microvolt_per_K": {"300 K": 160, "600 K": 203, "900 K": 233}, "gap_of_these_bands_eV": 3.32}, "ground_state": {"method": "r²SCAN", "program": "dft", "energy_above_hull_meV_per_atom": 40, "magnetic_order": "none"}, "notes_on_the_results": {"notes": ["The bands are r²SCAN's, corrected by a fit to HSE06's own levels at 40 k-points. Near the edges the fit misses a point that is left out of it by about 5 meV, on average.", "The bands have a gap of 3.32 eV, against a gap of 2.03 eV in r²SCAN with spin–orbit coupling.", "Within 0.3 eV of their top, the valence bands have maxima at a point near k = (0.35, 0.05, 1.15) (6 valleys) and at a point near k = (0.08, 0.19, 1.5) (6 valleys, 0.28 eV lower). Here k is in the reciprocal axes of the conventional cell. Valleys with a barrier of under 15 meV between them count as one.", "The highest power factor is sought among the dopings of 10¹⁷ to 10²¹ per cm³ that give the coefficient the carriers' own sign, and leave the Fermi level within 0.5 eV of the gap. At 600 and 900 K it is still rising at one of those limits."]}, "run_times": {"this_property": ["r²SCAN+SOC single point with band energies, 5 runs (10 atoms, 98 k-points): from 5 s (bands at 19 k-points) to 14 s (bands at 118 k-points) on 16 vCPUs (AMD EPYC), summing to 45 s.", "Gaussian-process model of a hybrid's correction to the bands, 3 runs: 1 s each on 4 vCPUs (AMD EPYC), summing to 3 s.", "HSE06+SOC single point with band energies, 2 runs (10 atoms, 50 k-points, light settings): 42 s (bands at 18 k-points) and 55 s (bands at 12 k-points) on 16 vCPUs (AMD EPYC).", "BoltzTraP2, band interpolation and Boltzmann transport (10 atoms, 8 bands, 276 irreducible k-points): 6 s on 4 vCPUs (AMD EPYC).", "BoltzTraP2, band interpolation and search for valleys (10 atoms, 8 bands, 276 irreducible k-points): 2 s on 4 vCPUs (AMD EPYC).", "Together these used 39 vCPU-minutes."]}}